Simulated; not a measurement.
{"formula": "Sc2AgAl3", "space_group": "Fmmm", "property": "orbital make-up of the electronic states", "method": {"name": "r²SCAN, with Löwdin's projections of the states", "program": "our DFT code", "known_error": "In our tests on 61 crystals, our DFT code and VASP agreed within 0.05 eV on a centre and 1 point on a share nine times in ten, but another choice of orbitals often changes a share by 10 to 60% of itself, and typically moves a centre by 0.1 eV, or by 0.3 for an early metal's d and 0.7 for a metal's p."}, "notes": ["Our DFT code projects the states on free atoms' orbitals, made orthogonal by Löwdin's method, and our own script averages over energy, so counts and shares are approximate.", "A shell's centre is the mean energy of the middle 80% of its filled states, over all its element's atoms, and its marks are the means around their 10% and 90% points. Its count includes its share of the bonds, so a formally empty shell has one too.", "Energies are from the Fermi level, and states are counted down to −12 eV, or −17 for Sc 3d and Al 3p. A shell may have gaps between its marks, so its centre is a mean and needn't be a level. Weight in a distant band can pull a mark far out, and the centre too.", "Densities of states are of both spins, and are converged to about 5%, except beside narrow peaks and in dips. Those at the Fermi level are averaged over about 0.1 eV, so beside a steep edge they take in its tail.", "The rest of the states lies in shells that aren't named, such as most elements' outer s, or in no orbital, as between the atoms. Most metals' empty p shells aren't projected on, so their neighbours' counts and shares take in part of that weight.", "The d shell of Sc is wide enough to take in part of the neighbours' states, so its weight in the filled states and at the Fermi level can be too high."], "caution": "The crystal's structure or ground state is in some doubt; see the notes after the results.", "values": {"filled_shells": {"Sc 3d": {"electrons_per_atom": 1.9, "centre_eV": -1.65, "lower_mark_eV": -5.2, "upper_mark_eV": -0.2}, "Ag 4d": {"electrons_per_atom": 9.7, "centre_eV": -5.6, "lower_mark_eV": -6.2, "upper_mark_eV": -4.6}, "Al 3p": {"electrons_per_atom": 2.5, "centre_eV": -2.86, "lower_mark_eV": -6.4, "upper_mark_eV": -0.7}}, "states_at_the_fermi_level_per_eV_per_atom": 0.6, "mean_states_per_eV_per_atom_in_ranges_from_the_fermi_level": {"−1.5 to 0 eV": 0.54, "−0.3 to 0 eV": 0.63, "0 to 0.3 eV": 0.55, "0 to 1.5 eV": 0.48}, "shares_at_the_fermi_level_percent": {"Sc 3d": 62, "Al 3p": 25, "Ag 4d": 3, "the rest": 10}, "states_at_the_fermi_level_per_eV_per_atom_of_its_element": {"Sc 3d": 1.11, "Ag 4d": 0.1, "Al 3p": 0.3}}, "structure": {"cell": {"a": 6.386, "b": 8.957, "c": 15.566}, "sites": [["Sc", "8f", 0.25, 0.25, 0.25], ["Sc", "8g", 0.2484, 0, 0], ["Ag", "8i", 0, 0, 0.3327], ["Al", "8i", 0, 0, 0.1666], ["Al", "16m", 0, 0.248, 0.4166]], "relaxed_in": "r²SCAN", "starting_structure": "a calculated one from the Alexandria database"}, "ground_state": {"method": "r²SCAN", "program": "our DFT code", "energy_above_hull_meV_per_atom": 28, "magnetic_order": "ferromagnetic", "kind_of_order_is_decided_in_this_method": false}, "notes_on_the_results": {"notes": ["Within 1.5 eV of the Fermi level the density of states, per eV and atom and averaged over about 0.1 eV, is highest (0.84) at the upper end of that range. Within 1.5 eV of the Fermi level it is lowest (0.35) at +0.80 eV.", "The remaining notes are on the crystal's structure and ground state.", "The crystal lies 28 meV per atom above another structure of this formula, one from our own calculations in space group P6_3/mmc.", "The magnetic order is undecided, since the lowest states are too close to rank with confidence. DFT often gives a metal weak moments that the real one lacks, so this one's may not be real."]}, "run_times": {"this_property": ["Our DFT code, r²SCAN single point with density of states, 2 runs (12 atoms, 13×13×13 k-mesh for the density of states, spin-polarised): 45 s (7×7×7 k-mesh) and 80 s (11×11×11 k-mesh) on 16 vCPUs (AMD EPYC)."]}}